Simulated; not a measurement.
{"formula": "CsCrF6", "space_group": "R-3m", "property": "Bader charges", "method": {"name": "r²SCAN+U (U = 1 eV on Cr), with Bader's analysis of the density", "program": "our DFT code", "known_error": "In our tests on over 100 crystals, our DFT code's and VASP's mean charges of an element differed by 0.01 e in the median, and by about 0.3 e at most, in perchlorates, where our DFT code's match a calculation with all the electrons."}, "notes": ["A Bader charge is not an oxidation state: in a salt it's usually smaller, and in an alloy it also counts how the atoms share the space.", "Our own script averages the atoms' charges, and gives any maximum of the density on a bond between two like atoms of a non-metal or metalloid to those atoms.", "The remaining notes are on the crystal's structure and ground state.", "In our tests on five chlorides and bromides, the gap in r²SCAN with a U was up to 1.5 eV too narrow. We have tested no fluoride, whose gap may be several eV too narrow.", "r²SCAN+U can choose the wrong magnetic order, or give one to a crystal that really has none."], "caution": "The crystal's structure or ground state is in some doubt; see the notes after the results.", "values": {"mean_charges_e": {"Cs": 0.97, "Cr": 2.49, "F": -0.58}, "mean_basin_volumes_Å3": {"Cs": 35.2, "Cr": 5.7, "F": 16.5}}, "structure": {"cell": {"a": 7.866, "c": 7.85}, "sites": [["Cs", "3a", 0, 0, 0], ["Cr", "3b", 0, 0, 0.5], ["F", "18h", 0.1063, 0.8937, 0.6296]], "relaxed_in": "r²SCAN+U (U = 1 eV on Cr)", "starting_structure": "a calculated one, made by putting other elements into a structure from the Materials Project or the Crystallography Open Database and relaxing it with the learned potential PET-OMat"}, "ground_state": {"method": "r²SCAN+U", "program": "our DFT code", "energy_above_hull_meV_per_atom": 0, "magnetic_order": "ferromagnetic", "kind_of_order_is_decided_in_this_method": false}, "notes_on_the_results": {"notes": ["The remaining notes are on the crystal's structure and ground state.", "The magnetic order is undecided, since the lowest states are too close to rank with confidence."]}, "run_times": {"this_property": ["Our DFT code, r²SCAN+U single point with Bader charges (8 atoms, 432 k-points, spin-polarised): 25 s on 4 vCPUs (AMD EPYC)."]}}